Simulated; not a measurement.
{"material": "amorphous Co₆₁P₂₁Ta₁₈", "nominal_atomic_percent": {"Co": 61.0, "P": 21.0, "Ta": 18.0}, "how_its_cells_were_made": "The learned potential PET-OMat-S 1.0 cooled 4 melts of about 100 atoms (starting temperature 2000 to 2300 K) at 22 to 26 K/ps, with its pressure corrected to DFT's, to 45% of their starting temperature, and then to 300 K in a few ps. VASP, in r²SCAN at one k-point, with collinear spin from a ferromagnetic start, then relaxed each glass's atoms and volume at 0 K. So fast a quench leaves more disorder than a real glass has, and the composition may really crystallise or unmix.", "cell": "Number 3 of 4. One cell's values scatter about the glass's.", "atoms_in_the_cell": {"Co": 61, "P": 21, "Ta": 18}, "structure": {"method": "A learned potential's quench, relaxed in r²SCAN by VASP.", "cubic_cell_side_angstrom": 10.626, "positions_angstrom": {"Co": [[3.41, 7.76, 0.17], [7.81, 4.78, 6.18], [6.15, 8.52, 6.33], [5.18, 10.3, 5.2], [1.85, 8.56, 1.97], [10.04, 3.42, 6.23], [3.54, 8.65, 6.16], [1.29, 2.01, 0.41], [8.81, 8.33, 2.25], [8.02, 2.95, 2.31], [8.83, 5.6, 2.61], [4.84, 6.25, 2.02], [4.89, 10.08, 7.8], [10.5, 9.53, 8.12], [0.67, 4.79, 9.52], [1.07, 8.49, 10.14], [4.59, 8.95, 1.87], [8.15, 0.33, 2.81], [3.16, 6.27, 6.44], [5.84, 7.36, 0.13], [1.2, 9.61, 5.89], [6.91, 8.97, 8.88], [1.83, 6.11, 0.65], [6.53, 5.52, 3.75], [2.47, 9.71, 8.25], [10.07, 5.59, 4.88], [3.91, 2.63, 10.09], [6.14, 5.78, 8.87], [7.77, 7.08, 7.48], [3.03, 4.53, 2.21], [4.2, 5.36, 10.5], [5.89, 2.85, 0.93], [6.05, 1.68, 8.92], [2.13, 6.66, 8.98], [8.08, 2.55, 7.44], [1.89, 1.66, 8.84], [10.18, 7.05, 8.67], [5.33, 0.54, 2.87], [3.18, 0.33, 6.16], [9.99, 7.97, 6.12], [10.09, 2.47, 8.95], [9.65, 0.79, 6.63], [1.18, 0.43, 2.24], [3.57, 2.06, 4.42], [0.81, 5.54, 2.75], [2.68, 2.54, 6.73], [6.11, 3.14, 4.53], [5.18, 1.72, 6.51], [7.02, 0.35, 6.98], [4.12, 5.18, 4.29], [9.19, 8.88, 10.27], [8.17, 9.94, 5.19], [8.04, 2.8, 10.27], [1.41, 2.94, 2.65], [8.66, 1.93, 4.74], [0.91, 5.66, 7.05], [6.68, 9.15, 3.52], [5.11, 0.6, 0.42], [10.11, 3.62, 3.58], [9.65, 0.79, 0.73], [6.07, 3.73, 7.42]], "P": [[2.83, 6.7, 2.61], [5.2, 4.08, 2.55], [2.29, 3.96, 0.18], [0.42, 0.27, 9.72], [6.75, 7.28, 2.37], [9.98, 1.57, 2.81], [1.43, 7.93, 7.36], [6.77, 0.94, 4.5], [7.85, 7.11, 9.74], [10.53, 9.38, 1.29], [3.92, 1.33, 8.33], [8.16, 4.14, 4.22], [7.3, 1.23, 0.94], [1.12, 0.73, 7.14], [1.03, 3.55, 7.7], [8.48, 9.22, 7.25], [4.3, 3.75, 5.92], [5.79, 3.79, 9.6], [4.98, 9.35, 10.01], [10.18, 7.19, 3.44], [9.43, 5.96, 6.83]], "Ta": [[0.98, 1.57, 4.81], [10.03, 6.58, 0.5], [5.64, 5.96, 6.3], [7.16, 5.16, 0.76], [10.03, 3.75, 0.92], [10.34, 9.66, 3.93], [3.55, 2.03, 1.89], [4.42, 7.54, 8.38], [2.74, 10.36, 0.29], [1.69, 7.38, 4.72], [3.42, 4.53, 8.23], [8.71, 4.75, 8.89], [4.74, 7.73, 4.18], [1.78, 4.32, 4.96], [2.95, 10.14, 3.74], [7.9, 7.34, 4.78], [8.4, 0.49, 9.1], [7.06, 9.47, 0.91]]}}, "density": {"method": "The volume that VASP's r²SCAN gave after the learned potential's quench.", "known_error": "Against 31 measured amorphous metals it was 3% high on average, and its root-mean-square error in a change was 9%.", "g_per_cm3": 10.4}}